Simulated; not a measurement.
{"property": "core-level binding energies and their shifts (XPS)", "surface": "amorphous Al₂O₃ with 7.2 OH per nm²", "species": "SiMe3Cl (chlorotrimethylsilane), adsorbed whole. No atom of it is within bonding distance of the surface. It accepts 1 hydrogen bond.", "structure_from": "r²SCAN+rVV10 in our DFT code relaxed it, after a search with a learned potential. It's the lowest structure found in which the adsorbate stays whole, but the search also met a lower product of a reaction. In that functional it lies at -0.71 eV from the clean slab and the free adsorbate.", "series": ["Core levels after adsorption of trimethylsilyl compounds, Me3SiX, on amorphous Al₂O₃ with 7.2 OH per nm², changing the group X", "Core levels after adsorption of the methylchlorosilanes on amorphous Al₂O₃ with 7.2 OH per nm², changing the number of Cl", "Core levels after adsorption of SiMe3Cl on hydroxylated amorphous oxides, changing the oxide", "Core levels after adsorption of SiMe3Cl on hydroxylated Al₂O₃, changing its form and face", "Core levels after adsorption of SiMe3Cl on amorphous Al₂O₃, changing how the surface is ended"], "slab": "The slab was cut from a glass that the learned potential PET-MAD-S 1.6 quenched from the melt, and that r²SCAN+rVV10 relaxed to zero stress. Its lower part is held, and carries three split water molecules. That potential placed the water, and annealed the slab, and r²SCAN+rVV10 then chose among several forms. Here its cell has 36 Al, 61 O, 23 H, Si, 3 C and Cl in all, on 1.11 nm², which makes 0.90 of the added species per nm². This is one patch of 1.1 nm² of one glass, whose sites differ from each other and from other patches'. The clean face is metastable, as a rearranged form of a slab of 111 atoms lies about 1.0 eV lower in r²SCAN+rVV10.", "definition": "A binding energy is the energy that takes one electron out of that atom's core shell, with the other electrons relaxed and the nuclei held, as in the main line of an X-ray photoelectron spectrum (XPS). It counts from the clean face's vacuum level, with the substrate's own lines held where they are on the clean face, as spectra are aligned in practice. A measured spectrum counts from the sample's Fermi level, and so lies several eV lower, so it's the distances between the lines here, the substrate's included, that compare with one. A shift is this line less the other, so that a positive one is a higher binding energy. Its initial-state part is the change in the depth of the shell's Kohn–Sham level without a hole, and its final-state part is the rest, which is negative where the hole is better screened. Satellites, multiplets and vibrations are left out.", "method": "Plane-wave PAW DFT in VASP 6.6.1, in r²SCAN, HSE06 and PBEsol, all on that one structure, with a cutoff of 450 eV, real-space projectors, Gaussian smearing of 0.05 eV, the Γ point, and the Coulomb kernel cut off across the vacuum. The PAW files are Al_GW, O, H, Si_GW, C and Cl_GW. Each energy is the difference of two self-consistent total energies, with and without the hole (ΔSCF). The hole is spherical and has no spin, and the rest of the core is frozen. The runs have no spin. The electron leaves the slab. Our own classical correction turns the thin slab, with a hole in every cell, into a thick solid with one hole. It treats the hole as a charge in a layered dielectric (after Komsa and Pasquarello, Phys. Rev. Lett. 110, 095505, 2013), whose permittivity is the slab's own answer to a field in r²SCAN. With a hole the bands' fillings are held, with few or no empty bands, so VASP's warnings of too few bands and of their order are expected. The energy is minimised until a step gains under 3 meV, or for at most 16 steps (twice, if those still gain over 30), in PBEsol from the ground state's orbitals, and then in each other functional from the last one's. That aims at the state which grows out of the ground state, though where the hole pulls an empty level down, electrons can drift into it. Charges are Bader's, from critic2, and count the hole's own. They're only a rough guide to a shift, since a hole makes its atom's basin swell, and the border between two atoms of one element moves easily. So a species' gain of Bader electrons overstates what the hole draws from the slab, most of all where its atom is bonded to the surface. A bond here is a distance within about 0.4 Å of the sum of two covalent radii.", "scale": "The calculation gives only differences, so each functional is made to match one measured line of each element, which no shift depends on: Si 2p3/2 at 107.1 eV in SiH4 gas (our estimate from the 107.3 eV that Ozaki et al., 2016 give for Si 2p, which we take for the doublet's centre); Cl 2p3/2 at 207.39 eV in HCl gas (as given by Beach, 1985); C 1s at 290.84 eV in CH4 gas (as given by Wang and Chong, 2025); Al 2p3/2 at 72.7 eV from the Fermi level in aluminium (as given by Preobrajenski et al., 2021), with HSE06 made to match r²SCAN on AlCl3 gas instead; O 1s at 539.9 eV in H2O gas (as given by Ozaki et al., 2016). ", "known_errors": "Our lab check was on OH, water and small molecules on oxides, half of them on TiO₂. r²SCAN missed 14 measured shifts between two lines of one element in one sample by 0.30 eV on average, or 11% of their mean size (HSE06 by 0.31 eV and PBEsol by 0.29 eV), and by 1.1 at most, and had the right sign in 14 of the 14 of 0.2 eV or more. It missed 4 distances between lines of unlike elements by 0.34 eV on average, or 0.16% (HSE06 by 0.26 eV and PBEsol by 0.53 eV), and by 0.5 at most. That met our own marks. It had no case like this one, with such a species on this sort of substrate, so these values' errors may be larger. The scale of Al is set in a metallic crystal, and carries over to other materials less well. On such scales r²SCAN's binding energies of gases were off from measurements by -0.1 to +0.1 eV for Sn, -1.2 to -0.3 eV for Ti, -1.1 to -0.3 eV for Cr, +0.3 to +0.4 eV for Fe and +0.2 to +0.9 eV for Co (at most 0.3%), and no other element was tested. A distance between such a line and another element's has that error too, and shifts between like compounds should be surer. On the molecules by which we chose the PAW files, r²SCAN's shifts differed on average from those of all-electron PySCF, whose whole core relaxes, by 0.18 eV for Si (7%; 6 molecules; 0.11 eV in the final-state part alone), 0.09 eV for Cl (3%; 7 molecules; 0.03 eV in the final-state part alone), 0.05 eV for C (1%; 10 molecules; 0.03 eV in the final-state part alone), 0.15 eV for Al (6%; 6 molecules; 0.09 eV in the final-state part alone) and 0.03 eV for O (2%; 8 molecules; 0.05 eV in the final-state part alone). In tests on a few insulators and semiconductors, a line moved by 0.03 eV on average and 0.16 at most with the holes twice as far apart, at the same coverage (21 holes, in PBEsol); by 0.03 eV on average and 0.10 at most with a thicker slab (9 holes, in PBEsol); by 0.01 eV on average and 0.08 at most with a finer k-mesh (15 holes, in PBEsol); by 0.03 eV on average and 0.13 at most with a cutoff of 600 eV and exact projectors (9 holes, in r²SCAN). Between our thin slabs of one compound, the distance of the substrate's own lines from each other varies by up to about 0.4 eV (0.7 in SrTiO₃). No shift of a surface species from a free molecule was checked against measurements, and such a one also has the error of the face's vacuum level. The lines are for this coverage, and include the field of the species in the other cells. In three PBEsol tests outside metals, a quarter of the coverage moved a line by 0.14 to 0.37 eV, or 14 to 27% of the species' change to the vacuum level. A line also depends on its structure: bonds 0.02 Å shorter moved one molecule's Hf 4f by 0.22 eV.", "substrate": {"about": "Its own lines are of a hole on one atom near the clean slab's middle, which is only 5 Å under its outermost atoms, moved by their initial-state shifts to the mean of that element's atoms there.", "binding_energy_eV": {"Al 2p3/2": {"r²SCAN": 79.2, "HSE06": 79.16, "PBEsol": 78.93}, "O 1s": {"r²SCAN": 536.03, "HSE06": 535.99, "PBEsol": 536.04}}, "standard_deviation_of_those_atoms'_levels_in_r²SCAN_eV": {"Al": 0.38, "O": 0.44}, "electronic_permittivity_in_the_slab's_middle_in_r²SCAN": 2.8, "change_of_the_vacuum_level_from_the_clean_face's_in_r²SCAN_eV": -0.1}, "lines": [{"line": "Si 2p3/2", "atom": "Si1", "which_is": "Si in SiMe3Cl (which has no bond to the surface), bonded to 3 C and Cl", "atoms_like_it_with_itself": 1, "bond_lengths_ang": {"C": [1.84, 1.86, 1.86], "Cl": [2.12]}, "height_over_the_clean_face's_outermost_heavy_atom_ang": 0.9, "binding_energy_eV": {"r²SCAN": 106.12, "HSE06": 106.16, "PBEsol": 106.03}, "shifts": [{"from": "free SiMe3Cl's Si bonded to 3 C and Cl", "eV": {"r²SCAN": -0.79, "HSE06": -0.79, "PBEsol": -0.86}, "initial-state_part_in_r²SCAN_eV": 0.03, "final-state_part_in_r²SCAN_eV": -0.82}], "in_r²SCAN": {"bader_charge_without_and_with_the_hole_e": [2.8, 1.85], "species'_gain_of_bader_electrons_with_the_hole": 0.07, "correction_for_the_hole's_images_already_included_eV": 3.14}}, {"line": "Cl 2p3/2", "atom": "Cl2", "which_is": "Cl in SiMe3Cl (which has no bond to the surface), bonded to Si", "atoms_like_it_with_itself": 1, "bond_lengths_ang": {"Si": [2.12]}, "hydrogen_bonds": ["accepted from O, 2.36 Å from the H"], "height_over_the_clean_face's_outermost_heavy_atom_ang": 0.8, "binding_energy_eV": {"r²SCAN": 204.74, "HSE06": 204.71, "PBEsol": 204.68}, "shifts": [{"from": "free SiMe3Cl's Cl bonded to Si", "eV": {"r²SCAN": -0.58, "HSE06": -0.59, "PBEsol": -0.65}, "initial-state_part_in_r²SCAN_eV": 0.36, "final-state_part_in_r²SCAN_eV": -0.94}], "in_r²SCAN": {"bader_charge_without_and_with_the_hole_e": [-0.78, 0.0], "species'_gain_of_bader_electrons_with_the_hole": 0.08, "correction_for_the_hole's_images_already_included_eV": 3.12}}, {"line": "C 1s", "atom": "C3", "which_is": "C in SiMe3Cl (which has no bond to the surface), bonded to 3 H and Si", "atoms_like_it_with_itself": 1, "bond_lengths_ang": {"H": [1.09, 1.09, 1.09], "Si": [1.84]}, "height_over_the_clean_face's_outermost_heavy_atom_ang": -0.3, "binding_energy_eV": {"r²SCAN": 288.55, "HSE06": 288.58, "PBEsol": 288.53}, "shifts": [{"from": "free SiMe3Cl's C bonded to 3 H and Si", "eV": {"r²SCAN": -1.59, "HSE06": -1.59, "PBEsol": -1.67}, "initial-state_part_in_r²SCAN_eV": -0.47, "final-state_part_in_r²SCAN_eV": -1.12}], "in_r²SCAN": {"bader_charge_without_and_with_the_hole_e": [-0.89, -1.49], "species'_gain_of_bader_electrons_with_the_hole": 0.1, "correction_for_the_hole's_images_already_included_eV": 3.0}}, {"line": "C 1s", "atom": "C4", "which_is": "C in SiMe3Cl (which has no bond to the surface), bonded to 3 H and Si", "atoms_like_it_with_itself": 2, "bond_lengths_ang": {"H": [1.09, 1.09, 1.09], "Si": [1.86]}, "height_over_the_clean_face's_outermost_heavy_atom_ang": 0.6, "binding_energy_eV": {"r²SCAN": 289.25, "HSE06": 289.29, "PBEsol": 289.23}, "shifts": [{"from": "free SiMe3Cl's C bonded to 3 H and Si", "eV": {"r²SCAN": -0.89, "HSE06": -0.88, "PBEsol": -0.96}, "initial-state_part_in_r²SCAN_eV": -0.02, "final-state_part_in_r²SCAN_eV": -0.87}], "in_r²SCAN": {"bader_charge_without_and_with_the_hole_e": [-0.73, -1.4], "species'_gain_of_bader_electrons_with_the_hole": 0.05, "correction_for_the_hole's_images_already_included_eV": 3.1}}], "agreement_of_the_functionals": {"shifts_whose_sign_they_agree_on": 4, "shifts_whose_sign_they_disagree_on": 0, "their_mean_span": "0.07 eV, or 8% of the shifts' mean size"}, "structure": {"about": "In Å, with z along the outward normal. The atoms with lines are numbered, and the rest of the species and the slab's nearest atoms follow.", "cell_ang": [[10.363, 0.0, 0.0], [-0.074, 10.699, 0.0], [0.0, 0.0, 25.0]], "atoms": ["Si1 0.00 0.00 0.00", "Cl2 1.72 -1.23 -0.15", "C3 -1.23 -0.65 -1.21", "C4 0.58 1.73 -0.35", "H -2.17 -0.09 -1.08", "H -0.90 -0.53 -2.24", "H -1.41 -1.71 -1.03", "H 1.29 2.07 0.41", "H 1.05 1.80 -1.33", "H -0.28 2.41 -0.35", "C -0.61 -0.20 1.74", "H 0.13 0.13 2.47", "H -1.52 0.39 1.88", "H -0.85 -1.24 1.95", "O 6.47 1.04 -0.87", "H 3.37 0.05 -1.25", "O 9.90 -3.82 -1.51", "H 10.95 -2.36 -2.32", "H 6.73 1.93 -0.63", "O 10.88 -2.41 -3.29", "O 9.18 -0.20 -4.90", "Al 10.36 0.97 -4.42", "O 12.90 3.09 -3.32", "H 7.82 -4.08 -2.12", "O 9.50 2.12 -3.44", "H 8.10 1.63 -3.58", "O 11.93 0.28 -3.74", "Al 5.59 0.90 -2.35", "H 10.16 -4.58 -0.99", "O 4.06 -0.07 -1.91", "Al 7.26 -0.42 -4.50", "O 5.93 -0.69 -3.25", "O 7.17 1.30 -3.91", "Al 9.79 -4.00 -3.29", "O 7.81 -2.10 -4.70", "O 7.92 -4.28 -3.06", "Al 12.88 1.70 -4.46", "Al 12.20 -1.41 -4.17"]}, "run_times": ["the ground state of a slab in VASP, in PBEsol and then r²SCAN and then HSE06, with its answer to a field (125 atoms): 596 s on 16 vCPUs (AMD EPYC).", "a core hole of a slab in VASP, in PBEsol and then r²SCAN and then HSE06, 4 runs (125 atoms): 442 to 630 s each on 16 vCPUs (AMD EPYC, Intel Xeon)."]}